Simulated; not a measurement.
{"formula": "ZrMn4Si2", "space_group": "P4_2/mnm", "property": "relaxed structure and formation energy", "method": {"name": "r²SCAN", "program": "dft", "known_error": "On magnetic metals in our tests, it missed measured formation enthalpies by 0.08 eV per atom and volumes by 2% on average. Its competing phases and elements may have used any of our builds. Put on one zero, their energies agreed within 0.13 meV per atom in nine of ten, but about one magnetic run in fifty ended in another state."}, "notes": ["A learned potential took the relaxation's first steps, and DFT finished it. No distortion of lower symmetry was looked for, except any that an order of spins or orbitals brings, so the crystal may be unstable against one.", "The hull is built from a list of measured and predicted phases of these elements, in the same method. Most of those were relaxed by a learned potential and then loosely by DFT, which in a few left the potential's cell as it was.", "In our tests the cohesive energies of 22 transition metals missed by 0.4 eV per atom on average, and a compound carries its elements' errors in proportion.", "The states at the Fermi level are averaged over about 0.1 eV.", "The formation energy is relative to ω-Zr (lower in r²SCAN than its usual form), antiferromagnetic δ-Mn (lower in r²SCAN than its usual form) and diamond Si.", "Our list of phases has no other structure of this formula, so none was compared.", "r²SCAN can give a metal moments that are too large, or that the real one lacks, and can choose the wrong order."], "structure": {"cell": {"a": 7.174, "c": 3.857}, "sites": [["Zr", "2a", 0, 0, 0], ["Mn", "8i", 0.1515, 0.5954, 0], ["Si", "4f", 0.2909, 0.2909, 0]], "relaxed_in": "r²SCAN", "before_relaxation": {"source": "a calculated one, made by putting other elements into a structure from the Materials Project or the Crystallography Open Database and relaxing it with the learned potential PET-OMat", "space_group": "P4_2/mnm", "cell": {"a": 6.865, "c": 3.842}, "sites": [["Zr", "2a", 0, 0, 0], ["Mn", "8i", 0.1441, 0.5942, 0], ["Si", "4f", 0.2875, 0.2875, 0]]}}, "values": {"formation_energy_eV_per_atom": -0.453, "energy_above_hull_meV_per_atom": 39, "cohesive_energy_eV_per_atom": 4.44, "band_gap_eV": 0.0, "states_at_fermi_level_per_eV_per_atom": 0.49, "unenhanced_sommerfeld_coefficient_mJ_per_K2_per_mol_of_atoms": 1.15, "density_g_per_cm3": 6.14, "volume_Å3_per_atom": 14.18, "magnetic_order": "antiferromagnetic", "kind_of_order_is_decided_in_this_method": true, "net_moment_μB_per_formula_unit": 0.0, "dimensions_of_bonding": 3, "is_polar": false, "nearest_neighbours_Å": {"Mn–Si": 2.4, "Zr–Si": 2.87}, "neighbours": {"Zr": "6 Si (4 at 2.87 and 2 at 2.95 Å) and 12 Mn (4 at 3.10 and 8 at 3.23 Å)", "Mn": "3 Si (1 at 2.40 and 2 at 2.42 Å), 6 Mn (2 at 2.57 and 4 at 2.65 Å) and 3 Zr (1 at 3.10 and 2 at 3.23 Å)", "Si": "6 Mn (2 at 2.40 and 4 at 2.42 Å) and 3 Zr (2 at 2.87 and 1 at 2.95 Å)"}, "shortest_distances_of_other_pairs_Å": {"Zr–Zr": 3.86, "Si–Si": 3.86}, "lowest_mixture_of_other_formulas": [{"formula": "Mn3Si", "space_group": "I4/mmm", "share_of_atoms": 0.571, "formation_energy_eV_per_atom": -0.283, "structure_is_from": "our own calculations"}, {"formula": "ZrMnSi", "space_group": "Pnma", "share_of_atoms": 0.429, "formation_energy_eV_per_atom": -0.768, "structure_is_from": "the Materials Project"}], "energy_above_that_mixture_meV_per_atom": 39}, "notes_on_the_results": {"notes": ["The relaxed crystal is itself among the listed phases, one built by analogy."]}, "run_times": {"relaxation_and_ground_state": ["The learned potential PET-OMat, first guess at the structure, which DFT may not use (14 atoms): 10 s on 4 vCPUs (AMD EPYC).", "r²SCAN single point, 54 runs: from 8 s (14 atoms, 48 k-points, spin-polarised) to 3.7 min (28 atoms, 108 k-points, spin-polarised, light settings) on 4 vCPUs, summing to 43 min.", "r²SCAN relaxation, 12 runs (14 atoms, spin-polarised): from 25 s (192 k-points, 3 steps) to 2.2 min (192 k-points, 7 steps) on 4 vCPUs, summing to 16 min.", "r²SCAN relaxation, 2 runs (14 atoms, 192 k-points, spin-polarised, 2 steps): 4 s each on one H100 GPU.", "r²SCAN single point, 3 runs (14 atoms, spin-polarised, light settings): from 23 s to 1.7 min (both of those: 216 k-points) on 4 vCPUs, summing to 2.8 min.", "r²SCAN single point with band energies (14 atoms, 448 k-points, bands at 214 k-points, spin-polarised): 2.0 min on 4 vCPUs (Intel Xeon Platinum 8488C).", "Together these used 4.3 vCPU-hours and 7 s of an H100."]}}